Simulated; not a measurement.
{"formula": "Ba2Cu3Al5", "space_group": "Ibam", "property": "optical response and colour of a metal", "method": {"name": "r²SCAN", "program": "dft", "known_error": "In our tests on 21 metals, its reflectance near 633 nm missed the measured one by 4 percentage points in the median, but by 19 to 28 in copper, TiN and AuAl₂, and in an earlier test by 38 in VN."}, "notes": ["The spectrum is that of independent particles, without local fields or spin–orbit coupling. The free electrons' damping isn't calculated, but taken as 0.1 eV. The transitions between bands are smeared by 0.1 eV, and their lifetimes, which would smooth peaks and dips, are left out.", "A reflectance is a flat surface's at normal incidence, and the colour is that of its mirror reflection in daylight. They and ε are means over polarisations. The film is free-standing and has that mean ε, and the sunlight is AM1.5G. The sphere is far smaller than the wavelength, and a value for a range is a mean over photon energy. The dip is the lowest clear local minimum from 390 to 750 nm, and its place is only rough.", "r²SCAN puts the filled d bands of Cu too high, so any transitions from them begin too low, in a true metal by some tenths of an eV.", "The lowest plasmon is taken as the first energy at which ε₁ rises through zero with an ε₂ under 2, or under 5 if that zero is sharp. The strongest peak of energy loss can lie far higher. Over 8 eV ε₁ often grazes zero, so the plasmon can be many eV wide, and another zero could have counted. Its energy hasn't been tested against measurement."], "structure": {"cell": {"a": 11.144, "b": 12.569, "c": 6.178}, "sites": [["Ba", "8j", 0.2412, 0.127, 0], ["Cu", "4a", 0, 0, 0.25], ["Cu", "8j", 0.1286, 0.3825, 0], ["Al", "4b", 0.5, 0, 0.25], ["Al", "8g", 0, 0.2717, 0.25], ["Al", "8j", 0.1127, 0.8765, 0]], "relaxed_in": "r²SCAN", "starting_structure": "a guess, made by putting other elements into a known structure and scaling its cell"}, "values": {"unscreened_plasma_energy_of_free_electrons_eV": 3.6, "least_unscreened_plasma_energy_over_polarisations_eV": 3.03, "polarisation_of_plasmon_and_onset": "along b", "lowest_plasmon_eV": 11.43, "interband_onset_eV": null, "reflectance_percent": {"450 nm": 51, "550 nm": 51, "633 nm": 58, "650 nm": 59}, "permittivity_at_633_nm": {"ε1": -6.1, "ε2": 14}, "dip_in_reflectance": {"wavelength_nm": 400, "reflectance_percent": 48}, "interband_ε2": {"0.5 eV": 66, "0.75 eV": 35, "1 eV": 34, "1.25 eV": 32, "1.5 eV": 20, "2 eV": 13, "3 eV": 11, "5 eV": 5.2}, "plasmonic_quality_−ε1/ε2_at_633_nm": 0.44, "colour_CIELAB": {"L*": 77, "a*": 4, "b*": 2, "C*": 4}, "sunlight_absorbed_by_an_opaque_piece_percent": 38, "daylight_through_a_10_nm_film_percent": 32, "width_of_hyperbolic_range_eV": 0.0, "absorption_of_a_small_sphere_in_water_um2_per_um3": {"400 to 700 nm": 21, "700 to 1350 nm": 5.5}, "mean_interband_ε2_from_800_to_2500_nm": 34}, "ground_state": {"method": "r²SCAN", "program": "dft", "energy_above_hull_meV_per_atom": 142, "magnetic_order": "none"}, "notes_on_the_results": {"notes": ["The free electrons' plasma energy is 3.60 eV (3.0 along a, 3.9 along b and 3.8 along c). The plasmon is given for light polarised along b, where the crystal conducts best. With the transitions between bands, the lowest plasmon lies at 11.43 eV, where that polarisation's ε₁ rises through zero and ε₂, with the free electrons' part, is 0.56.", "For light polarised along b, the ε₂ of the transitions between bands is already over 1 at 0.3 eV, the lowest energy that is looked at, so no onset is given. A clear window, in which it stays under 1 just above the plasmon, is looked for only where the plasmon lies under 5 eV.", "At 633 nm, depending on the polarisation, it reflects 56% along a, 59% along b and 61% along c, a contrast of 5 points.", "The absorption of a small sphere of it in water has no strong, clear peak between 0.5 and 5 eV, but rises to 109 μm² per μm³ by 5 eV. The sphere's plasmon needs ε₁ near −3.5 and a small ε₂.", "From 2.22 eV to 3.33 eV, ε₁ is negative for one polarisation and positive for another. But to count as hyperbolic it has to be larger in size than ε₂ in both, and no such range is 0.05 eV wide. Within that stretch it comes nearest at 3.12 eV, where ε is 2.7 + 11i along a, −4.0 + 10i along b and −4.3 + 10i along c."]}, "run_times": {"this_property": ["r²SCAN single point with independent-particle optics (20 atoms, 144 k-points, 236 bands, k·p interpolation between the k-points): 49 s on 16 vCPUs (AMD EPYC)."]}}